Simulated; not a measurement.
{"material": "amorphous SiO₂/largely crystalline HfO₂ with an oxide layer of 50% Ge and 50% Li, at 3.6×10¹⁴ cations/cm²", "family": "thinner and thicker dipole layers between amorphous silica and largely crystalline hafnia", "design": {"dopant": "Li", "codopant": "Ge", "share": 50, "cations": 4}, "added_cations_1e14_per_cm2": {"Ge": 1.81, "Li": 1.81}, "method": "Learned potentials made this structure. NEP89 quenched the two films, and PET-MAD relaxed them, and then, with every mass set to 25 u, melted the middle of the stack at 5000 K, held it at 3200 K for 4.5 ps, cooled it to 1400 K in 9 ps and then to 100 K, and relaxed it. r²SCAN at 500 eV (PAW, Γ point, dipole correction) then relaxed it for up to 12 steps, towards 0.12 eV/Å. Atoms tagged 0 stayed where the potentials put them, and those tagged 2 moved as one body. The undoped stacks' and crystalline oxides' values were calculated beforehand in the DFT code, with the same PAW files. A threshold shift is the vacuum step of a blank, which is the same stack with a layer of HfO₂, less this stack's. The blank's layer has as many cations as this one. What HSE06 adds to the blank is taken from a blank with eight. No cell was tested for whether bonds still join the silica to the hafnia.", "check_against_measurements": "At this dose the method failed its check. With La, Al and Y, mean shifts from the blank were 0.165 V off, where predicting no shift gives 0.166, though the three came out in the measured order. From the stack with no layer, which wasn't the check's zero, they were 0.05 V off. The measured values were interpolated or scaled from other doses, and the other elements and quantities are unchecked at this one. No measured shift was compared for Ge. No measured shift was compared for Li.", "limits": "There is no silicon channel, gate metal or fixed charge, and the layer was put at the interface by hand. The potentials have no explicit long-range electrostatics. PET-MAD's energies favour large dipoles more than r²SCAN's do, so it probably exaggerates differences between layers. The slab's free faces can set its gap. The melt's height is fixed by an assumed volume for each oxide, which the added thickness mostly repeats.", "note": "This is one small glass. Its step scatters from glass to glass by 0.6 to 1.2 V, depending on the layer, so only the mean of many is a prediction. A state's shares are as the DFT code divides it among the atoms, and another division would give other shares.", "zero_of_the_shifts": "The blank only adds HfO₂ to HfO₂, which should shift nothing, yet its vacuum step lies 0.21 ± 0.05 V from that of the stack with no layer, for an unknown cause. So the zero of these shifts is unsure by about that much, and those from the blank were mostly more negative than the measured ones.", "threshold_shift_of_all_cells_V": {"mean": -0.476, "standard_error": 0.076, "cells": 126, "mean_from_the_stack_with_no_layer": -0.257}, "r2SCAN": {"vacuum_step_hafnia_less_silica_eV": -1.269, "slab_gap_eV": 3.728, "highest_filled_state_shares": {"Si": 0.0, "O": 0.95, "Hf": 0.05, "Li": 0.0, "Ge": 0.0}, "lowest_empty_state_shares": {"Si": 0.0, "O": 0.42, "Hf": 0.58, "Li": 0.0, "Ge": 0.0}, "threshold_shift_V": -0.899, "largest_force_left_eV_per_angstrom": 0.551, "dopants": {"Ge": {"effective_coordination_number": 4.37, "oxygen_bond_angstrom": 1.783, "share_of_its_oxygens_on_Si": 0.44, "share_of_its_oxygens_on_Hf": 0.56}, "Li": {"effective_coordination_number": 2.98, "oxygen_bond_angstrom": 1.949, "share_of_its_oxygens_on_Si": 0.75, "share_of_its_oxygens_on_Hf": 0.25}}, "Si_O_Si_bridges": 43, "oxygens_on_one_Si": 11, "O_O_bonds": 0}, "structure_from_the_learned_potentials": {"cell_angstrom": [10.5, 10.5, 28.0], "elements": "Si Si O O Si O Si O Si Si O O O O O O Si O O Si O O Si O O O O O Si O O O O Si O O Si Si O O Si O Si Si O O Si Si O O O O O O Si O O O O O O O Si O O Si O Si Si O O Si O O O O O O Hf O Hf O O O Hf O O O O O O O Hf O O Hf O O O Hf O Hf Hf Hf Hf O Hf O Hf Hf O Hf O O O O O Hf O O Hf Hf O O Hf Hf O O O O O O O O O Hf Hf O O O Hf O Hf Hf Li Ge O O O O Li O Ge", "tags": "010100001110000111011110010011111110011000011100010101100011100111101110222111122111211111221222111121221221211221212112212121111211122211211112111111111", "positions_angstrom": [[4.026, 0.804, 6.342], [0.281, 1.871, 12.424], [7.85, 9.579, 5.496], [7.937, 6.011, 10.3], [6.425, 9.243, 6.253], [7.815, 1.216, 8.709], [9.622, 6.257, 6.171], [5.628, 2.714, 8.989], [6.403, 9.151, 10.57], [1.344, 7.058, 10.726], [2.034, 8.379, 11.406], [0.784, 2.546, 5.651], [5.471, 4.987, 5.702], [0.204, 5.222, 5.47], [9.85, 6.064, 7.79], [5.529, 5.216, 9.916], [6.461, 1.477, 9.651], [1.956, 10.056, 9.837], [6.724, 6.075, 7.763], [6.613, 6.299, 9.402], [10.194, 4.704, 9.996], [1.55, 6.431, 9.209], [2.594, 2.442, 10.776], [9.876, 7.841, 5.824], [8.093, 5.905, 5.661], [5.682, 0.04, 9.969], [2.8, 4.302, 5.59], [1.184, 4.244, 7.663], [9.395, 5.772, 11.002], [8.59, 4.081, 15.3], [10.228, 7.173, 10.866], [3.693, 3.601, 10.533], [0.896, 0.407, 12.139], [4.687, 4.012, 9.296], [5.998, 7.75, 9.853], [3.598, 0.368, 7.875], [8.024, 10.09, 8.619], [2.218, 10.112, 11.511], [10.187, 9.915, 14.573], [4.524, 2.376, 6.186], [1.084, 0.961, 5.954], [5.212, 10.276, 5.869], [9.383, 9.387, 6.065], [8.103, 1.48, 12.212], [2.002, 2.096, 9.328], [3.275, 1.066, 11.306], [1.238, 4.073, 6.052], [2.177, 0.593, 8.664], [4.113, 4.438, 7.843], [3.783, 1.792, 13.787], [6.049, 7.687, 5.855], [6.069, 9.035, 12.154], [2.629, 0.649, 5.473], [7.97, 9.443, 10.112], [8.817, 2.563, 14.713], [6.734, 9.429, 7.856], [9.28, 9.691, 7.671], [1.032, 0.646, 7.542], [6.842, 1.829, 11.222], [1.473, 2.951, 11.93], [9.121, 7.811, 13.354], [10.432, 10.447, 5.372], [4.257, 4.004, 6.285], [7.71, 2.331, 13.532], [9.45, 2.04, 11.506], [8.896, 9.348, 13.8], [8.426, 10.452, 12.653], [0.467, 5.274, 8.683], [3.562, 0.248, 14.243], [10.293, 2.326, 13.926], [3.051, 9.797, 12.999], [6.55, 6.152, 6.168], [5.536, 9.829, 21.816], [8.002, 8.41, 20.473], [2.987, 9.953, 21.929], [1.436, 2.849, 18.307], [4.456, 4.742, 16.024], [0.106, 1.042, 19.841], [9.416, 6.172, 14.49], [0.01, 9.98, 21.972], [9.838, 1.406, 21.619], [9.635, 9.441, 17.481], [0.293, 8.163, 19.909], [2.339, 5.475, 17.544], [9.605, 4.744, 21.486], [2.285, 3.027, 15.927], [10.373, 7.567, 15.792], [7.616, 6.503, 18.478], [9.348, 3.172, 17.799], [0.404, 4.872, 19.953], [3.098, 6.61, 21.857], [8.026, 4.558, 20.302], [4.275, 4.826, 18.073], [0.602, 3.069, 21.766], [8.471, 6.436, 21.947], [6.758, 10.014, 20.246], [5.122, 7.454, 14.368], [2.528, 0.202, 15.49], [5.353, 5.204, 19.795], [0.846, 4.312, 17.024], [5.566, 1.354, 20.01], [3.735, 8.795, 18.045], [4.241, 8.292, 21.367], [1.931, 3.065, 20.24], [5.686, 1.759, 17.871], [2.754, 8.319, 19.953], [1.643, 10.016, 20.323], [0.534, 4.938, 14.986], [4.293, 1.106, 21.62], [1.8, 4.942, 13.355], [4.532, 6.925, 17.558], [9.663, 8.085, 21.524], [0.411, 6.496, 21.828], [5.282, 8.606, 19.6], [2.832, 4.858, 20.012], [9.946, 5.704, 17.597], [5.819, 1.796, 22.628], [3.763, 6.677, 15.591], [6.384, 3.705, 17.796], [8.689, 3.016, 22.328], [6.967, 6.384, 20.429], [2.592, 1.423, 17.301], [8.077, 0.926, 20.898], [3.938, 2.841, 18.389], [4.361, 4.993, 21.521], [9.052, 7.5, 17.337], [7.513, 9.204, 14.718], [4.77, 2.041, 16.094], [4.392, 0.133, 17.731], [3.518, 3.07, 21.69], [1.981, 9.954, 18.242], [2.672, 8.258, 16.38], [3.585, 4.257, 13.692], [5.59, 6.822, 21.803], [2.771, 1.201, 20.098], [1.725, 6.52, 20.258], [8.081, 4.66, 17.316], [7.332, 0.533, 18.337], [6.05, 4.349, 22.308], [8.008, 6.432, 15.94], [0.822, 9.466, 16.143], [2.368, 6.649, 14.191], [9.301, 1.106, 17.682], [6.879, 2.863, 21.388], [3.017, 7.833, 12.912], [3.862, 3.18, 15.07], [8.524, 1.503, 15.889], [1.928, 5.879, 11.669], [5.026, 10.162, 14.62], [9.502, 5.281, 12.558], [4.879, 1.77, 12.243], [0.584, 0.951, 16.812], [5.988, 8.896, 13.934]]}, "structure_after_r2SCAN": {"cell_angstrom": [10.5, 10.5, 28.0], "elements": "Si Si O O Si O Si O Si Si O O O O O O Si O O Si O O Si O O O O O Si O O O O Si O O Si Si O O Si O Si Si O O Si Si O O O O O O Si O O O O O O O Si O O Si O Si Si O O Si O O O O O O Hf O Hf O O O Hf O O O O O O O Hf O O Hf O O O Hf O Hf Hf Hf Hf O Hf O Hf Hf O Hf O O O O O Hf O O Hf Hf O O Hf Hf O O O O O O O O O Hf Hf O O O Hf O Hf Hf Li Ge O O O O Li O Ge", "tags": "010100001110000111011110010011111110011000011100010101100011100111101110222111122111211111221222111121221221211221212112212121111211122211211112111111111", "positions_angstrom": [[4.026, 0.804, 6.342], [0.41, 1.856, 12.401], [7.85, 9.579, 5.496], [7.91, 6.049, 10.222], [6.425, 9.243, 6.253], [7.815, 1.216, 8.709], [9.622, 6.257, 6.171], [5.628, 2.714, 8.989], [6.45, 9.161, 10.553], [1.322, 7.022, 10.729], [2.043, 8.334, 11.371], [0.784, 2.546, 5.651], [5.471, 4.987, 5.702], [0.204, 5.222, 5.47], [9.85, 6.064, 7.79], [5.499, 5.249, 9.912], [6.493, 1.5, 9.666], [1.988, 10.01, 9.798], [6.724, 6.075, 7.763], [6.575, 6.337, 9.378], [10.163, 4.686, 9.966], [1.577, 6.384, 9.227], [2.656, 2.393, 10.735], [9.876, 7.841, 5.824], [8.093, 5.905, 5.661], [5.74, 0.064, 9.997], [2.8, 4.302, 5.59], [1.184, 4.244, 7.663], [9.339, 5.764, 10.933], [8.919, 4.082, 15.255], [10.21, 7.145, 10.807], [3.723, 3.589, 10.516], [1.012, 0.392, 12.104], [4.708, 4.023, 9.279], [5.963, 7.784, 9.834], [3.598, 0.368, 7.875], [8.024, 10.09, 8.619], [2.309, 10.082, 11.451], [10.449, 9.978, 14.453], [4.524, 2.376, 6.186], [1.084, 0.961, 5.954], [5.212, 10.276, 5.869], [9.383, 9.387, 6.065], [8.236, 1.535, 12.164], [1.986, 2.091, 9.319], [3.35, 1.033, 11.217], [1.238, 4.073, 6.052], [2.177, 0.593, 8.664], [4.113, 4.438, 7.843], [4.239, 1.641, 13.665], [6.049, 7.687, 5.855], [6.221, 9.026, 12.138], [2.629, 0.649, 5.473], [8.011, 9.414, 10.088], [9.001, 2.562, 14.668], [6.734, 9.429, 7.856], [9.28, 9.691, 7.671], [1.032, 0.646, 7.542], [6.968, 1.904, 11.19], [1.62, 2.927, 11.939], [9.37, 7.88, 13.273], [10.432, 10.447, 5.372], [4.257, 4.004, 6.285], [7.881, 2.372, 13.501], [9.599, 2.082, 11.467], [9.144, 9.416, 13.709], [8.597, 10.501, 12.577], [0.467, 5.274, 8.683], [3.849, 0.144, 14.078], [10.459, 2.291, 13.901], [3.244, 9.726, 12.855], [6.55, 6.152, 6.168], [5.934, 9.876, 21.578], [8.399, 8.457, 20.235], [3.384, 9.999, 21.691], [1.817, 2.923, 18.064], [4.865, 4.761, 15.793], [0.501, 1.09, 19.602], [9.682, 6.183, 14.283], [0.407, 10.027, 21.734], [10.235, 1.453, 21.381], [10.028, 9.449, 17.327], [0.688, 8.196, 19.677], [2.752, 5.487, 17.258], [10.002, 4.79, 21.248], [2.791, 3.013, 15.647], [10.78, 7.588, 15.607], [8.023, 6.542, 18.278], [9.658, 3.144, 17.748], [0.809, 4.909, 19.73], [3.495, 6.657, 21.619], [8.423, 4.605, 20.064], [4.715, 4.81, 17.848], [0.999, 3.116, 21.528], [8.868, 6.482, 21.709], [7.155, 10.061, 20.008], [5.747, 7.247, 14.295], [2.78, 0.231, 15.298], [5.758, 5.23, 19.579], [1.261, 4.373, 16.758], [5.963, 1.4, 19.772], [4.132, 8.857, 17.796], [4.638, 8.339, 21.13], [2.328, 3.112, 20.002], [6.125, 1.761, 17.54], [3.151, 8.366, 19.715], [2.04, 10.062, 20.085], [0.88, 4.939, 14.72], [4.69, 1.153, 21.382], [2.27, 4.825, 13.262], [4.927, 6.937, 17.42], [10.06, 8.132, 21.286], [0.808, 6.542, 21.59], [5.662, 8.687, 19.353], [3.229, 4.904, 19.774], [10.359, 5.697, 17.381], [6.216, 1.843, 22.39], [4.249, 6.699, 15.45], [6.744, 3.759, 17.688], [9.086, 3.062, 22.09], [7.364, 6.431, 20.192], [2.873, 1.432, 17.097], [8.474, 0.972, 20.66], [4.337, 2.817, 18.0], [4.758, 5.04, 21.284], [9.456, 7.516, 17.128], [7.802, 9.306, 14.676], [5.666, 2.212, 15.678], [4.728, 0.224, 17.408], [3.915, 3.117, 21.453], [2.354, 9.982, 18.018], [3.075, 8.274, 16.169], [4.11, 4.062, 13.369], [5.987, 6.869, 21.566], [3.168, 1.248, 19.861], [2.122, 6.566, 20.021], [8.468, 4.664, 17.233], [7.683, 0.459, 18.144], [6.447, 4.395, 22.07], [8.373, 6.467, 15.773], [1.146, 9.481, 15.949], [2.957, 6.501, 13.989], [9.654, 1.112, 17.58], [7.276, 2.91, 21.15], [3.182, 7.807, 12.74], [4.425, 3.126, 14.846], [8.716, 1.522, 15.859], [1.825, 5.818, 11.699], [5.138, 9.841, 14.654], [9.287, 5.284, 12.475], [4.964, 2.418, 12.179], [0.889, 1.003, 16.633], [6.324, 8.829, 13.89]]}, "run_times": ["melt and quench of 2 cells with the learned potential PET-MAD, 64 runs (153 atoms): 1,897 to 5,195 s each on 4 vCPUs (AMD EPYC, Intel Xeon).", "r²SCAN relaxation, 127 runs (153 atoms): 91 to 842 s each on 16 vCPUs (AMD EPYC, Intel Xeon).", "HSE06 single point, 4 runs (153 atoms): 380 to 517 s each on 16 vCPUs (AMD EPYC)."]}